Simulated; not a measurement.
{"formula": "BiCu3O2(SeO3)2Cl", "space_group": "Pmn2_1", "property": "the electronic and static permittivities, Born charges and optical vibrations at Γ", "method": {"name": "the dielectric response, starting from the crystal as relaxed in revPBE", "program": "our DFT code", "run_in": "revPBE", "as_run": ["Our DFT code calculated the response to a field and the vibrations at Γ by perturbation theory in revPBE, for the relaxed crystal, in its magnetic order."], "by_quantity": ["birefringence: revPBE, of the electrons alone, at long wavelengths; in size", "refractive index: revPBE, of the electrons alone, at long wavelengths"], "in_general": "Perturbation theory gives the electronic permittivity and, except in most magnets, the Born charges. Where it can't take the ground state's functional, another stands in. Harmonic vibrations give the ions' part. Against measurements, r²SCAN's electronic permittivity was typically 5% off (HSE06's 2%), at worst 31% high or 66% low, and the top frequency 3%. Across 120 crystals, r²SCAN's static permittivity was typically 4% off below 20, and 21% above. Our DFT code gives the electrons' response and force constants. A repeat uses VASP. Our own scripts take slopes where runs give only forces or Berry phases, impose symmetry and sum rules, find the modes, and apply Gonze and Lee's formulas."}, "notes": ["Our DFT code calculated the response to a field and the vibrations at Γ by perturbation theory in revPBE, for the relaxed crystal, in its magnetic order."], "caution": "Some of these results are doubtful; see the notes after them.", "structure": {"cell": {"a": 6.474, "b": 7.712, "c": 9.944}, "sites": [["Bi", "2a", 0, 0.2269, 0], ["Cu", "2a", 0, 0.7983, 0.0014], ["Cu", "4b", 0.2393, 0.0109, 0.261], ["Se", "2a", 0, 0.6274, 0.6955], ["Se", "2a", 0, 0.6304, 0.3044], ["Cl", "2a", 0, 0.1515, 0.4568], ["O", "2a", 0, 0.6041, 0.8658], ["O", "2a", 0, 0.605, 0.1338], ["O", "2a", 0, 0.9876, 0.8683], ["O", "2a", 0, 0.9906, 0.1357], ["O", "4b", 0.2095, 0.7652, 0.6647], ["O", "4b", 0.2122, 0.7671, 0.3319]], "relaxed_in": "revPBE", "starting_structure": "a measured one from the Crystallography Open Database"}, "values": {"electronic_permittivity": 6.15, "static_permittivity": 22.0, "refractive_index": 2.481, "birefringence": 0.632, "lowest_optical_vibration_at_Γ_in_cm⁻¹": 33, "highest_vibration_at_Γ_without_the_longitudinal_shift_in_cm⁻¹": 777, "highest_vibration_at_Γ_with_the_longitudinal_shift_in_cm⁻¹": 777}, "notes_on_the_results": {"notes": ["Electronic permittivity ε∞, with the ions held: 6.75 along a, 4.34 along b and 7.37 along c, with a mean of 6.15. Well below the gap and above the vibrations, the mean gives a refractive index of 2.481, and the birefringence is 0.632. Light that passes straight through the layers has indices of 2.598 and 2.716, which differ by 0.118. In revPBE, whose gaps are usually too narrow, the least direct gap is only 0.59 eV, and spin–orbit coupling is left out, so the index and the figures that follow from it may be far off.", "Born charges in e, as means over directions, with their range over an element's sites: Bi +4.52, Cu +1.61 to +1.64, Se +2.63 to +2.70, Cl −1.45, O −1.79 to −1.47.", "Static permittivity, with the ions free and the cell held: 40.7 along a, 7.58 along b and 17.7 along c, with a mean of 22.0. For a field straight across the layers it is 7.58. Of the 15.8 that the ions add to the mean, 7.41 comes from the vibration at 33 cm⁻¹ (kinetic energy 68% Cl and 28% Cu) and 2.13 from that at 73 cm⁻¹ (62% Bi and 22% Cu). The polar vibrations' mean frequency, weighted by what each adds and taken over inverse squares, is 44 cm⁻¹.", "Optical vibrations at Γ, without the longitudinal shift, run from 33 to 777 cm⁻¹, and number 87. The lowest one's kinetic energy is 68% Cl and 28% Cu, and the highest one's 88% O and 12% Se. With the field that a long polar wave brings, the highest frequency in any direction is 777 cm⁻¹."], "on_the_method": {"caveats": ["In revPBE, whose gaps are usually too narrow, the least direct gap is only 0.59 eV, and spin–orbit coupling is left out, so the index and the figures that follow from it may be far off."]}}, "run_times": {"this_calculation": ["Our DFT code, revPBE DFPT Γ-point phonons, permittivity and Born charges with their ground state (30 atoms, 72 k-points, 96-point k-mesh for the field's response in a reduced basis, spin-polarised): 4.0 h on 32 vCPUs (Intel Xeon)."]}}